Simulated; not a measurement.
{"formula": "SrNb7O9", "space_group": "P4/mmm", "property": "optical response and colour of a metal", "method": {"name": "r²SCAN", "program": "dft", "known_error": "In our tests on 21 metals, its reflectance near 633 nm missed the measured one by 4 percentage points in the median, but by 19 to 28 in copper, TiN and AuAl₂, and in an earlier test by 38 in VN."}, "notes": ["The spectrum is that of independent particles, without local fields or spin–orbit coupling. The free electrons' damping isn't calculated, but taken as 0.1 eV. The transitions between bands are smeared by 0.1 eV, and their lifetimes, which would smooth peaks and dips, are left out.", "A reflectance is a flat surface's at normal incidence, and the colour is that of its mirror reflection in daylight. They and ε are means over polarisations. The film is free-standing and has that mean ε, and the sunlight is AM1.5G. The sphere is far smaller than the wavelength, and a value for a range is a mean over photon energy. The dip is the lowest clear local minimum from 390 to 750 nm, and its place is only rough.", "Correlation, which makes the electrons of a narrow d band heavier, is left out, so the real plasma energies are probably lower.", "The lowest plasmon is taken as the first energy at which ε₁ rises through zero with an ε₂ under 2, or under 5 if that zero is sharp. The strongest peak of energy loss can lie far higher. Over 8 eV ε₁ often grazes zero, so the plasmon can be many eV wide, and another zero could have counted. Its energy hasn't been tested against measurement."], "structure": {"cell": {"a": 4.19, "c": 12.312}, "sites": [["Sr", "1a", 0, 0, 0], ["Nb", "1d", 0.5, 0.5, 0.5], ["Nb", "2h", 0.5, 0.5, 0.1658], ["Nb", "4i", 0, 0.5, 0.3266], ["O", "1c", 0.5, 0.5, 0], ["O", "2e", 0, 0.5, 0.5], ["O", "2g", 0, 0, 0.3329], ["O", "4i", 0, 0.5, 0.1557]], "relaxed_in": "r²SCAN", "starting_structure": "a guess, made by putting other elements into another crystal's structure, and relaxing or resizing it with learned potentials"}, "values": {"unscreened_plasma_energy_of_free_electrons_eV": 3.0, "least_unscreened_plasma_energy_over_polarisations_eV": 1.66, "polarisation_of_plasmon_and_onset": "across c", "lowest_plasmon_eV": 13.09, "interband_onset_eV": null, "reflectance_percent": {"450 nm": 41, "550 nm": 47, "633 nm": 45, "650 nm": 46}, "permittivity_at_633_nm": {"ε1": 2.5, "ε2": 15}, "dip_in_reflectance": {"wavelength_nm": 420, "reflectance_percent": 40}, "interband_ε2": {"0.5 eV": 9.5, "0.75 eV": 20, "1 eV": 21, "1.25 eV": 21, "1.5 eV": 17, "2 eV": 15, "3 eV": 10, "5 eV": 6.1}, "colour_CIELAB": {"L*": 73, "a*": -2, "b*": 5, "C*": 5}, "sunlight_absorbed_by_an_opaque_piece_percent": 52, "daylight_through_a_10_nm_film_percent": 33, "width_of_hyperbolic_range_eV": 0.0, "absorption_of_a_small_sphere_in_water_um2_per_um3": {"400 to 700 nm": 19, "700 to 1350 nm": 6.3}, "mean_interband_ε2_from_800_to_2500_nm": 18}, "ground_state": {"method": "r²SCAN", "program": "dft", "energy_above_hull_meV_per_atom": 0, "magnetic_order": "none"}, "notes_on_the_results": {"notes": ["The free electrons' plasma energy is 3.00 eV (3.5 across c and 1.7 along c). The plasmon is given for light polarised across c, where the crystal conducts best. That polarisation's ε₁ first rises through zero at 0.63 eV, but with an ε₂ of 16 that is too damped to count as a plasmon. The lowest zero that is sharp, or has little loss, is the plasmon at 13.09 eV.", "Up to 8 eV, the mean ε₂ of the transitions between bands has local peaks of 23 at 0.9 eV and 6.4 at 4.8 eV. For light polarised across c, the ε₂ of the transitions between bands is already over 1 at 0.3 eV, the lowest energy that is looked at, so no onset is given. A clear window, in which it stays under 1 just above the plasmon, is looked for only where the plasmon lies under 5 eV.", "At 633 nm, by axis, ε is 1.6 + 17i across c and 4.2 + 10i along c. Depending on the polarisation, it reflects 50% across c and 37% along c, a contrast of 13 points.", "Between 0.5 and 5 eV, a small sphere of it in water absorbs with its most prominent peak at 3.52 eV, where its cross-section for each volume is 52 μm² per μm³ and ε is −1.4 + 5.2i for the polarisation that absorbs most. The sphere's plasmon needs ε₁ near −3.5 and a small ε₂.", "From 2.11 eV to 2.91 eV, ε₁ is negative for one polarisation and positive for another, and that is the widest of several such stretches. But to count as hyperbolic it has to be larger in size than ε₂ in both, and no such range is 0.05 eV wide. Within that stretch it comes nearest at 2.52 eV, where ε is −1.9 + 11i across c and 6.4 + 10i along c."]}, "run_times": {"this_property": ["r²SCAN single point with independent-particle optics (17 atoms, 288 k-points, 109 empty bands): 55 min on 4 vCPUs (AMD EPYC)."]}}